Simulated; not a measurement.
{"subject": "Segregation of N as an interstitial to the coincidence interface of RuAl(110) with Ta-terminated WC-type TaN(0001)", "series": ["Guests as interstitials at the coincidence interface of RuAl(110) with Ta-terminated WC-type TaN(0001), in which the guest changes", "N as an interstitial at the interfaces of RuAl (CsCl type), in which the other material or the faces that meet changes"], "method": "Plane-wave PAW r²SCAN, at a cutoff of 510 eV, with no spin–orbit coupling, zero-point energy or entropy. The periodic cell has 284 sites and one guest for every 1.51 nm² of the interface, 10.3 Å from its images. Its size is fixed, and its second interface, whose atoms are held, is 13.0 Å away across the RuAl. The learned potential PET-MAD proposed forms at the interface from 66 starts. r²SCAN relaxed 6 of those forms, mostly the likeliest to be lowest. The perfect crystal, in a cell of 128 sites, was searched likewise. Throughout, the perfect crystal included, the guest is an added atom. It may prefer another sort of site, which isn't compared here. A guest beside a vacancy wasn't tried, and a large one may lie lower there. Nor was it tried on the sites of the TaN or inside that, where it may lie lower. Relaxations ran to 0.015 eV/Å, looser than the program's default, on 3 k-points with a Gaussian smearing of 0.25 eV. Each energy is a single point on 18 k-points, at a smearing of 0.15 eV, with a search for lower electronic states, extrapolated to no smearing. In those the program solves a few k-points and interpolates to the rest, which isn't its default, and the search's trials take a coarser mesh. The other cells' meshes are about as dense. The other methods are such single points on r²SCAN's lowest structures, scaled to their own volume of RuAl: PBEsol (480 eV, lengths × 0.9975) and RPBE (480 eV, lengths × 1.0131). Neighbours are an element's atoms up to 1.25 times as far as its nearest. A segregation energy is a form's energy less that of the guest's lowest form in the perfect crystal, so a negative one means that the interface binds it. Whether the guest would dissolve or precipitate isn't tested.", "known_errors": "In our tests on 6 cases at interfaces, twice the area moved the lowest segregation energy by 0.04 eV on average (8% of the mean size, and at most 0.11 eV), and the change in the work of separation by 0.07 eV on average (8% of the mean size, and at most 0.18 eV). Harder searches on other potentials found a form over 0.05 eV lower, in the bulk or at the interface, in none of 20 random cases, and on the faces in 4 of 20. None of those tests had a compound wire or SiO2. An added guest in a conducting compound has many forms. ", "lab_check": "Too few measurements could be compared to pass or fail our segregation energies at interfaces. Against the only one, a loosely measured enthalpy at Al's interface with Al₂O₃, r²SCAN bound the guest too weakly, by 57% of the measured size.", "clean_interface": {"method": "r²SCAN", "surface_cells_of_wire_and_partner": [6, 10], "angle_between_their_shortest_lattice_vectors_deg": 24.7, "wire_strain_percent": 0, "partner_principal_strains_percent": [1.6, -0.5], "wire_thickness_A": 13.0, "partner_thickness_A": 11.1, "wire_atoms_in_a_full_layer": 24, "wire_atoms_added_at_the_interface": 0, "wires_outer_layers": [{"atoms": 24, "spacing_from_the_partners_first_layer_A": 2.37}], "pairs_across_the_interface": {"Al-N": {"shortest_A": 3.94}, "Al-Ta": {"shortest_A": 2.65, "within_3.49_A": {"pairs_per_nm2": 17.2, "mean_A": 2.93}}, "Ru-N": {"shortest_A": 3.7}, "Ru-Ta": {"shortest_A": 2.45, "within_3.79_A": {"pairs_per_nm2": 31.8, "mean_A": 3.04}}}, "work_of_separation_J_m2": 5.07, "work_of_parting_one_layer_within_the_wire_J_m2": 4.23, "found_by": "learned potentials' searches over translations and the number of the wire's formula units, with the lowest forms relaxed in r²SCAN. The orientation and termination were chosen, and the interface was kept sharp."}, "in_the_perfect_crystal": [{"form": "interstitial", "r²SCAN": {"nearest_site_of_the_clean_cell_A": 1.49, "guest_to_neighbours_A": {"Al": [1.83, 1.83], "Ru": [2.1, 2.1, 2.1, 2.1]}, "guest_Voronoi_volume_A3": 8.0, "largest_move_of_the_host_A": 0.33, "guest_Bader_charge_e": -1.75}}], "at_the_interface": [{"form": "interstitial, on the plane", "such_places_per_nm2": 1.32, "r²SCAN": {"nearest_site_of_the_clean_cell_A": 1.64, "guest_to_neighbours_A": {"Al": [1.96], "Ru": [1.98, 2.29], "Ta": [2.02, 2.08, 2.28]}, "guest_Voronoi_volume_A3": 9.4, "largest_move_of_the_host_A": 0.34, "guest_Bader_charge_e": -1.72, "segregation_energy_eV": -1.54}}, {"form": "interstitial, on the plane", "such_places_per_nm2": 1.32, "r²SCAN": {"nearest_site_of_the_clean_cell_A": 1.95, "guest_to_neighbours_A": {"Al": [1.98, 2.09], "Ta": [2.11, 2.11, 2.16], "Ru": [2.24, 2.75], "N": [2.7]}, "guest_Voronoi_volume_A3": 9.5, "largest_move_of_the_host_A": 0.14, "guest_Bader_charge_e": -1.91, "segregation_energy_eV": -1.43}}, {"form": "interstitial, on the plane", "such_places_per_nm2": 1.32, "r²SCAN": {"nearest_site_of_the_clean_cell_A": 1.62, "guest_to_neighbours_A": {"Ru": [2.01, 2.16], "Ta": [2.01, 2.16, 2.18], "Al": [2.04], "N": [2.73]}, "guest_Voronoi_volume_A3": 9.5, "largest_move_of_the_host_A": 0.4, "guest_Bader_charge_e": -1.68, "segregation_energy_eV": -1.34}}, {"form": "interstitial, on the plane", "such_places_per_nm2": 1.32, "r²SCAN": {"nearest_site_of_the_clean_cell_A": 1.81, "guest_to_neighbours_A": {"Al": [1.95], "Ru": [1.99, 2.21], "Ta": [2.01, 2.11, 2.35]}, "guest_Voronoi_volume_A3": 9.6, "largest_move_of_the_host_A": 0.18, "guest_Bader_charge_e": -1.77, "segregation_energy_eV": -1.3}}, {"form": "interstitial, on the plane", "such_places_per_nm2": 1.32, "r²SCAN": {"nearest_site_of_the_clean_cell_A": 1.59, "guest_to_neighbours_A": {"Al": [1.86], "Ta": [2.04, 2.08, 2.18], "Ru": [2.18, 2.27]}, "guest_Voronoi_volume_A3": 9.4, "largest_move_of_the_host_A": 0.29, "guest_Bader_charge_e": -1.79, "segregation_energy_eV": -1.28}}, {"form": "interstitial, on the plane", "such_places_per_nm2": 1.32, "r²SCAN": {"nearest_site_of_the_clean_cell_A": 1.66, "guest_to_neighbours_A": {"Al": [1.89, 2.28], "Ta": [2.02, 2.17, 2.18], "Ru": [2.33, 2.5]}, "guest_Voronoi_volume_A3": 9.4, "largest_move_of_the_host_A": 0.24, "guest_Bader_charge_e": -1.88, "segregation_energy_eV": -1.18}}], "lowest_form": {"segregation_energy_eV": {"r²SCAN": -1.54, "PBEsol": -1.63, "RPBE": -1.52}, "agreement": "The methods agree on the sign. In r²SCAN, PBEsol and RPBE the interface binds the guest. They span 0.11 eV, or 7% of the largest."}, "cohesion": {"method": "The cell is parted between its two materials by 13 Å of vacuum, with a dipole correction, and relaxed. The change in the work of separation is the guest's energy on the faces less that in its lowest form at the interface (Rice and Wang's measure), so a positive one strengthens it and a negative one embrittles it. This is ideal brittle parting, with no plasticity, and it matters only as far as the guest gathers there. r²SCAN relaxed 4 of the potential's forms on the faces. The two materials stay joined at the cell's second interface.", "lab_check": "This sort missed its lab check, of the sign of a guest's effect on adhesion. With the guest in the lowest form that counted on either face, r²SCAN (in some cases r²SCAN+rVV10) had the right sign in 12 of 13 cases where it lowers a measured adhesion, and in 6 of 11 where it raises one (3 of 11 before we found values on oxides' faces unsound, and stopped counting them). With the guest kept on the wire's face those were 9 of 13 and 9 of 11. Most of the measurements are loose, and a bare face can be far more reactive than a real one.", "doubts": ["Some of these results are doubtful; see the notes after them."], "with_the_guest_on_the_face_of_the_wire": {"form": "added, 1.1 Å beyond the outermost plane of the face of RuAl", "r²SCAN": {"guest_to_neighbours_A": {"Ru": [1.85, 1.85], "Al": [2.01]}, "largest_move_of_the_host_A": 0.2, "guest_Bader_charge_e": -1.17, "change_in_work_function_eV": 0.07, "segregation_energy_eV": -1.39}, "change_in_work_of_separation_eV_per_guest": {"r²SCAN": 0.15, "PBEsol": 0.14, "RPBE": -0.08}, "at_this_coverage": {"r²SCAN": {"J_m2": 0.02, "percent_of_the_clean_work": 0.3}}, "agreement": "The methods disagree on the sign. In RPBE it lowers the work of this parting, which isn't the easiest. In r²SCAN and PBEsol it raises the work of this parting, which isn't the easiest. They span 0.23 eV, or 153% of the largest."}, "with_the_guest_on_the_face_of_the_other_material": {"form": "added, 1.2 Å beyond the outermost plane of the face of TaN", "r²SCAN": {"guest_to_neighbours_A": {"Ta": [2.02, 2.02, 2.02], "N": [2.64]}, "largest_move_of_the_host_A": 0.06, "guest_Bader_charge_e": -1.48, "change_in_work_function_eV": 0.0, "segregation_energy_eV": -3.36}, "change_in_work_of_separation_eV_per_guest": {"r²SCAN": -1.81, "PBEsol": -1.56, "RPBE": -1.88}, "at_this_coverage": {"r²SCAN": {"J_m2": -0.19, "percent_of_the_clean_work": -3.8}}, "agreement": "The methods agree on the sign. In r²SCAN, PBEsol and RPBE it lowers the work of separation of the interface. They span 0.32 eV, or 17% of the largest."}, "notes_on_the_results": {"doubts": ["In r²SCAN, on the faces, the program questioned a state or an energy (lower_energy_magnetic_state).", "In r²SCAN, on the faces, the cell without the guest is magnetic, which may be an artefact.", "The clean RuAl parts more easily within itself, so this isn't where the joint would break, and its own atoms may also gain by staying on the other face."]}}, "structure": {"about": "The lowest form at the interface, relaxed in r²SCAN, in Å, from the guest outwards. The interface is normal to z.", "cell": [[5.965, 8.436, 0.0], [-11.931, 8.436, 0.0], [0.605, -0.431, 24.019]], "atoms": "N 0.00 0.00 0.00; Al -0.35 -1.26 -1.46; Ru 1.17 1.04 -1.21; Ta -0.80 -1.39 1.24; Ta -0.47 1.59 1.26; Ta 1.92 -0.05 1.23; Ru -1.81 0.99 -0.98; N 0.23 0.06 2.72; Al 2.58 -1.35 -1.22; Al -0.32 3.11 -1.23; Ta -3.19 0.35 1.24; Al -0.33 0.93 -3.34; Ru 0.90 -3.39 -1.05; Ta 1.69 -3.02 1.24; Ru 1.17 -1.19 -3.31; Al -3.32 -1.14 -1.23; Ta 2.21 2.87 1.18; N -2.47 -1.21 2.70; N -2.17 1.73 2.69; N -0.05 -2.89 2.70; Ru -1.94 -3.31 -0.97; Ru -1.87 -1.14 -3.32; N 0.52 3.01 2.68; N 2.62 -1.61 2.73; Ru 3.87 0.88 -1.10; N 2.92 1.32 2.67; Al 2.62 3.13 -1.47; Al 2.60 0.96 -3.39; Ta -0.77 -1.35 4.11; Ta -0.48 1.61 4.12; Ta -3.43 -2.64 1.22; Ta -2.89 3.26 1.19; Ta 1.91 -0.08 4.12; Ta -1.00 -4.29 1.25; Al -0.40 -3.28 -3.34; Ru 1.11 3.09 -3.36; Ta -0.18 4.58 1.22; Al -3.27 3.12 -1.44; Ta 4.26 -1.73 1.24; Al -3.30 1.00 -3.29; Ru -1.77 3.08 -3.34; Ru -4.69 1.00 -0.98; Ta 4.65 1.22 1.22; Ta -3.17 0.33 4.12; Al 2.63 -3.29 -3.23; Ta 1.61 -3.04 4.12; Ru 4.12 -1.16 -3.26; Ru 4.21 -3.28 -0.93; Ru 1.13 5.24 -0.99; Ta 2.21 2.87 4.09; N 0.22 0.06 5.54; Al -0.35 -1.16 -5.44; N -4.88 0.45 2.69; Ru -1.74 5.23 -0.97; Ru 1.14 0.95 -5.45; N -2.75 -4.16 2.67; Al -0.45 -5.56 -1.20; N -1.90 4.67 2.68; Al -3.33 -3.27 -3.31; Ru -1.84 0.96 -5.42; N 2.31 -4.60 2.72; Al 5.62 -1.13 -1.24; Ru -4.76 -1.14 -3.34; N 5.29 -0.37 2.71; Ta -3.46 -2.62 4.10; Ta -2.88 3.27 4.10; Ta -1.07 -4.30 4.12; Ta -5.87 -0.96 1.19; Ta -5.63 1.92 1.25; Al 2.66 -5.36 -1.23; Ru 4.15 3.05 -3.32; Ta -0.19 4.55 4.11; Al 2.64 -1.15 -5.44; Al -0.32 5.23 -3.29; N -2.46 -1.20 5.55; N -2.17 1.74 5.55; Ta 4.29 -1.78 4.13; Ta 1.30 -5.96 1.24; N -0.08 -2.90 5.55; Ta 4.59 1.18 4.12; Al -0.34 3.07 -5.48; N -4.59 3.39 2.69; N -5.16 -2.50 2.68; N 0.52 3.02 5.54; Ta 3.98 -4.79 1.24; N 2.60 -1.64 5.56; Ru 1.13 -5.38 -3.24; N 2.91 1.33 5.54; Ru 1.14 -3.26 -5.39; N -0.36 -5.84 2.74; Al -3.32 -1.15 -5.47; Al -6.26 -1.09 -1.45; Al 5.61 0.94 -3.23; N 4.93 -3.34 2.71; Ru -1.85 -3.26 -5.42; Ru -4.80 3.11 -3.30; Al 2.64 3.06 -5.45; Ta -2.65 6.13 1.24; Ru 4.13 0.96 -5.41; Al -3.26 5.21 -3.31; Al -6.16 3.22 -1.20; Al -3.32 3.09 -5.42; Ta 6.95 -0.57 1.23; Ru -4.57 5.31 -1.05; Al -6.24 0.99 -3.31; Ta -0.76 -1.34 6.98; Ta -0.46 1.62 6.98; Ta -5.57 2.00 4.12; Ta -5.86 -0.95 4.10; Ta 1.92 -0.08 6.99; Al 5.65 -3.22 -3.21; Ru -4.80 0.98 -5.39; Ru 7.17 0.95 -0.93; Ta -5.37 4.92 1.24; N -4.86 0.46 5.56; Ta 1.31 -6.01 4.13; Ta 3.98 -4.76 4.13; N -2.76 -4.16 5.54; Ru 4.14 -3.24 -5.35; N -1.87 4.68 5.56; Ru 4.16 -5.34 -3.24; Ru 1.15 5.18 -5.41; N 2.30 -4.61 5.57; Al -0.36 0.95 -7.53; Al -0.34 -5.37 -5.43; N 5.28 -0.39 5.57; Ta -3.15 0.35 7.01; Ru -7.54 1.09 -1.04; Ru -1.82 5.19 -5.39; Ru 1.14 -1.15 -7.56; Ta 1.61 -3.06 7.00; Al 5.62 -1.13 -5.38; Ta 2.22 2.88 6.97; Ru -1.84 -1.16 -7.56; Ta -2.59 6.22 4.12; Ru 7.14 -1.12 -3.25; N -4.56 3.41 5.57; N -5.15 -2.48 5.55; Al 2.64 -5.35 -5.37; Al 2.63 0.96 -7.55; N -7.29 2.10 2.71; N -7.57 -0.83 2.68; N -0.38 -5.86 5.56; Ta 6.96 -0.54 4.13; N -4.31 6.32 2.71; N 4.98 -3.35 5.57; Al -3.19 7.45 -1.20; Ta -3.45 -2.60 6.97; Al -0.36 -3.26 -7.54; Ru 1.14 3.06 -7.56; Ta -2.86 3.29 7.00; Ru -1.83 7.33 -3.30; Ta -1.07 -4.30 6.99; N 1.95 -7.57 2.71; Al -3.34 0.95 -7.51; Ta -5.28 4.94 4.13; Ru -1.87 3.06 -7.53; Ta -0.17 4.56 7.00; N 0.25 0.09 8.36; Al -6.30 -1.13 -5.42; Ta 4.28 -1.80 7.01; Ta 4.59 1.16 7.00; Ta -8.35 0.69 1.24; Al 2.66 -7.43 -3.21; Al 2.63 -3.24 -7.47; Ru 4.13 -1.13 -7.53; N -2.41 -1.19 8.41; N -2.12 1.77 8.41; Al -3.34 -3.27 -7.53; Al -6.31 3.09 -5.40; N -0.06 -2.89 8.39; Ru -4.83 5.20 -5.35; N 2.56 -1.65 8.41; N 0.57 3.03 8.41; Ru 7.12 0.98 -5.35; N 2.92 1.33 8.39; Ru -4.85 -1.16 -7.53; Al -0.36 5.17 -7.51; Ru 4.12 3.07 -7.56; Ta -5.84 -0.93 7.00; Ta -5.55 2.00 7.01; Ta -8.26 0.72 4.13; Ru 1.15 -5.35 -7.52; Ta 1.30 -6.02 7.01; Ta 3.98 -4.76 7.01; Al 5.62 0.98 -7.48; N -7.55 -0.81 5.57; Ru -4.83 3.07 -7.51; Ru -7.81 0.98 -5.35; N 2.00 -7.57 5.57; N 4.68 -6.31 5.57; Al -3.35 5.19 -7.43; Al -3.33 7.30 -5.40; N 7.66 -2.09 5.57; N -2.73 -4.13 8.36; Ta -2.57 6.22 7.01; N -4.83 0.47 8.43; Al -0.37 -1.19 -9.70; Ru 1.10 0.94 -9.69; Al -6.33 0.97 -7.43; N -1.85 4.69 8.43; Ru -1.86 0.91 -9.64; N 2.27 -4.64 8.42; Al 5.62 -3.24 -7.46; Ta 6.96 -0.54 7.01; N 5.25 -0.42 8.42; Ta -0.68 -1.29 9.86; Ta -0.37 1.67 9.84; Ta 1.89 -0.04 9.87; Ru 4.12 -5.34 -7.49; Al -0.43 3.04 -9.61; Al 2.64 -1.11 -9.68; N -5.11 -2.45 8.41; N -4.55 3.40 8.44; Ru 1.16 -3.24 -9.65; Al -3.41 -1.18 -9.61; N -0.42 -5.87 8.41; Ta 6.67 -3.49 7.03; N 4.97 -3.36 8.45; Ru 7.11 -1.13 -7.49; Ta -3.11 0.36 9.91; Ru -1.88 -3.27 -9.69; Ta 1.59 -3.10 9.89; Al 2.61 3.03 -9.70; Ta 2.30 2.93 9.86; Ru 4.14 0.98 -9.65; Ru -1.84 7.29 -7.51; Al -3.37 3.03 -9.64; Ta -3.35 -2.55 9.84; Ta -2.80 3.27 9.89; Ru -4.91 0.95 -9.58; Ta -1.09 -4.25 9.87; Al 2.64 -7.46 -7.46; Ta 4.18 -1.84 9.89; Ru 4.11 -3.22 -9.58; Ta -0.13 4.58 9.91; Ta 4.58 1.12 9.89; Ru 1.12 5.13 -9.63; Ru -1.93 5.17 -9.58; Al -0.34 -5.33 -9.68; Ta 3.68 -7.71 7.03; Al 5.67 -1.13 -9.59; Al 2.69 -5.35 -9.58; N -7.53 -0.82 8.44; Ta -5.78 -0.95 9.89; Ta -5.54 2.02 9.90; N 1.98 -7.58 8.45; N 4.68 -6.31 8.44; N 7.66 -2.09 8.44; Al -6.35 -1.19 -9.64; Ta 1.20 -6.06 9.89; Ta 3.93 -4.84 9.89; Al -0.50 0.77 -11.74; Ru -4.79 5.18 -9.56; Al -6.32 3.11 -9.61; Ru 7.10 1.00 -9.59; Ta -2.55 6.24 9.90; Al 2.63 0.97 -11.67; Al -3.44 0.91 -11.47; Ta 6.91 -0.62 9.89; Ru 1.18 -1.16 -11.97; Al -0.35 -3.25 -11.67; Ru -2.15 -1.27 -11.88; Ru 0.84 2.95 -11.88; Ru -7.77 0.97 -9.56; Al 2.74 -3.11 -11.69; Ru -2.00 2.98 -11.94; Ta 6.67 -3.50 9.94; Al -3.33 7.32 -9.61; Al -0.46 5.13 -11.47; Ru 4.35 -1.04 -11.83; Al -3.48 -3.45 -11.74; Ru -4.98 -1.24 -11.94; Ru 1.37 -5.26 -11.83; Ru 4.17 3.06 -11.97; Al 5.72 1.11 -11.69; Ta 3.69 -7.72 9.94; Al 5.63 -3.22 -11.45; Al -3.36 5.17 -11.69; Ru -4.87 3.09 -11.92; Al -6.34 0.95 -11.69; Ru 4.19 -5.34 -11.92; Al 2.65 -7.44 -11.45; Ru 7.18 -1.12 -11.92; Ru -1.88 7.31 -11.92"}, "run_times": ["relaxations with the learned potential PET-MAD, which propose the guest's sites, 3 runs (128 to 284 atoms): 101 to 489 s each on 16 vCPUs (AMD EPYC, Intel Xeon).", "r²SCAN relaxation, 2 runs (128 to 129 atoms): 128 to 190 s each on 8 vCPUs (AMD EPYC).", "r²SCAN single point, with a search for lower electronic states, in the DFT code, 13 runs (128 to 285 atoms): 37 to 738 s each on one H200.", "PBEsol stresses of the perfect crystal, for its lattice, in the DFT code (2 atoms): 5 s on 16 vCPUs (AMD EPYC).", "PBEsol single point, with a search for lower electronic states, in the DFT code (129 atoms): 23 s on one H100.", "PBEsol single point, with a search for lower electronic states, in the DFT code, 6 runs (128 to 285 atoms): 22 to 67 s each on one H200.", "RPBE stresses of the perfect crystal, for its lattice, in the DFT code (2 atoms): 5 s on 16 vCPUs (AMD EPYC).", "RPBE single point, with a search for lower electronic states, in the DFT code, 6 runs (129 to 285 atoms): 22 to 101 s each on one H200.", "RPBE single point, with a search for lower electronic states, in the DFT code (128 atoms): 24 s on one H100.", "r²SCAN relaxation, 7 runs (284 to 285 atoms): 19 to 51 s each on one H200.", "r²SCAN relaxation, 7 runs (284 to 285 atoms): 804 to 1,138 s each on 16 vCPUs (AMD EPYC, Intel Xeon)."]}